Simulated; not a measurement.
{"series": "NH2* + NH* → NH3* + N*, on the clean faces of conductors", "what_changes": "the face", "about": "These values are gathered from the members' own records, and the series may have further members that aren't given here. A pair of members is compared in the methods that have both. The methods disagree on it if two put it in opposite orders, each by more than any stated margin, and it's otherwise too close to tell if one is within that margin. Signs are counted likewise. A percentage is null where the mean size is within the margin. Agreement between methods doesn't show that they're right.", "quantities": [{"quantity": "the reaction's energy, in eV", "methods_and_checks": ["Plane-wave PAW DFT. rev-vdW-DF2 made the structures and vibrations, from starts that learned potentials proposed, and r²SCAN+rVV10, optB88-vdW and RPBE are single points on those structures. optB88-vdW is close kin to rev-vdW-DF2, so their agreement shows little, and RPBE has no dispersion, so it binds large fragments too weakly. A star marks what is adsorbed. Each fragment is alone in its cell on a clean face, where a film that grows is crowded and rough. Energies are electronic, with no zero-point energy unless they say so. Against 9 binding energies of H, O and small molecules on Ru, Rh and Ir, derived from measurements, the mean absolute error was 0.33 eV (29% of the mean size) in rev-vdW-DF2, 0.49 (43%) in r²SCAN+rVV10, 0.33 (29%) in optB88-vdW and 0.29 (25%) in RPBE. In rev-vdW-DF2, all of them were too strong. RPBE's error is mostly that of NH₃ and two alkanes, which it binds too weakly or not at all. In rev-vdW-DF2, 7 differences between them of over 0.2 eV (0.61 on average) were 25% off, and 100% had the right sign. So rev-vdW-DF2 missed our pass mark (0.2 eV and 25%, with differences under 50% off and 85% right in sign). Trends between faces are barely tested. No measured case had a halogen, a precursor or a large ligand, or was on Mo or a compound."], "members": [{"member": "Co(0001)", "rev-vdW-DF2": 0.14, "r²SCAN+rVV10": 0.57, "optB88-vdW": 0.14, "RPBE": 0.08}, {"member": "Cu(111)", "rev-vdW-DF2": 0.7, "r²SCAN+rVV10": 0.82, "optB88-vdW": 0.7, "RPBE": 0.56}, {"member": "HfN(100)", "rev-vdW-DF2": 1.4, "r²SCAN+rVV10": 1.51, "optB88-vdW": 1.45, "RPBE": 1.52}, {"member": "Ir(100)", "rev-vdW-DF2": 0.62, "r²SCAN+rVV10": 0.72, "optB88-vdW": 0.61, "RPBE": 0.44}, {"member": "Ir(111)", "rev-vdW-DF2": -0.1, "r²SCAN+rVV10": -0.11, "optB88-vdW": -0.1, "RPBE": -0.21}, {"member": "Ir(211)", "rev-vdW-DF2": 0.47, "r²SCAN+rVV10": 0.47, "optB88-vdW": 0.46, "RPBE": 0.4}, {"member": "Mo(110)", "rev-vdW-DF2": 0.63, "r²SCAN+rVV10": 0.65, "optB88-vdW": 0.62, "RPBE": 0.45}, {"member": "Mo(111)", "rev-vdW-DF2": 0.32, "r²SCAN+rVV10": 0.39, "optB88-vdW": 0.33, "RPBE": 0.14}, {"member": "Mo(321)", "rev-vdW-DF2": 1.04, "r²SCAN+rVV10": 1.16, "optB88-vdW": 1.04, "RPBE": 0.95}, {"member": "Ni(111)", "rev-vdW-DF2": 0.27, "r²SCAN+rVV10": 0.42, "optB88-vdW": 0.25, "RPBE": 0.13}, {"member": "Pt(111)", "rev-vdW-DF2": -0.21, "r²SCAN+rVV10": -0.16, "optB88-vdW": -0.23, "RPBE": -0.38}, {"member": "Rh(100)", "rev-vdW-DF2": 0.37, "r²SCAN+rVV10": 0.46, "optB88-vdW": 0.37, "RPBE": 0.19}, {"member": "Rh(111)", "rev-vdW-DF2": -0.05, "r²SCAN+rVV10": -0.06, "optB88-vdW": -0.04, "RPBE": -0.16}, {"member": "Rh(211)", "rev-vdW-DF2": 0.22, "r²SCAN+rVV10": 0.21, "optB88-vdW": 0.22, "RPBE": 0.14}, {"member": "Ru(0001)", "rev-vdW-DF2": 0.0, "r²SCAN+rVV10": -0.01, "optB88-vdW": -0.01, "RPBE": -0.14}, {"member": "Ru(10-11)", "rev-vdW-DF2": 0.43, "r²SCAN+rVV10": 0.47, "optB88-vdW": 0.44, "RPBE": 0.26}, {"member": "Ru(10-15)", "rev-vdW-DF2": 0.33, "r²SCAN+rVV10": 0.29, "optB88-vdW": 0.29, "RPBE": 0.27}, {"member": "TiN(100)", "rev-vdW-DF2": 0.68, "r²SCAN+rVV10": 0.97, "optB88-vdW": 0.91, "RPBE": 1.06}, {"member": "W(110)", "rev-vdW-DF2": 0.66, "r²SCAN+rVV10": 0.66, "optB88-vdW": 0.64, "RPBE": 0.48}, {"member": "β-Mo₂N(001)", "note": "NH3* had the program's warning on its electronic state: density in vacuum.", "rev-vdW-DF2": 0.19, "r²SCAN+rVV10": 0.21, "optB88-vdW": 0.2, "RPBE": 0.06}, {"member": "ε-TaN(10-11)", "rev-vdW-DF2": 1.19, "r²SCAN+rVV10": 1.27, "optB88-vdW": 1.19, "RPBE": 1.02}], "agreement": {"margin": 0.05, "all methods but RPBE": {"on_each_member's_sign": {"agree": 19, "disagree": 0, "too_close_to_tell": 2}, "on_each_pair's_order": {"agree": 178, "disagree": 9, "too_close_to_tell": 23}}, "all methods": {"on_each_member's_sign": {"agree": 19, "disagree": 0, "too_close_to_tell": 2}, "on_each_pair's_order": {"agree": 171, "disagree": 12, "too_close_to_tell": 27}}, "r²SCAN+rVV10 against rev-vdW-DF2": {"on_each_member's_sign": {"agree": 19, "disagree": 0, "too_close_to_tell": 2}, "on_each_pair's_order": {"agree": 179, "disagree": 8, "too_close_to_tell": 23}, "mean_difference": 0.0767, "mean_absolute_difference_as_percent_of_the_mean_size": 17.7, "mean_absolute_difference_in_changes_between_members_as_percent_of_their_mean_size": 23.4}, "optB88-vdW against rev-vdW-DF2": {"on_each_member's_sign": {"agree": 19, "disagree": 0, "too_close_to_tell": 2}, "on_each_pair's_order": {"agree": 191, "disagree": 0, "too_close_to_tell": 19}, "mean_difference": 0.00857, "mean_absolute_difference_as_percent_of_the_mean_size": 4.6, "mean_absolute_difference_in_changes_between_members_as_percent_of_their_mean_size": 8.1}, "RPBE against rev-vdW-DF2": {"on_each_member's_sign": {"agree": 19, "disagree": 0, "too_close_to_tell": 2}, "on_each_pair's_order": {"agree": 185, "disagree": 1, "too_close_to_tell": 24}, "mean_difference": -0.0971, "mean_absolute_difference_as_percent_of_the_mean_size": 30.3, "mean_absolute_difference_in_changes_between_members_as_percent_of_their_mean_size": 23.6}}}, {"quantity": "the barrier, as the rise from the reactants to the highest of them, the top and the products, in eV", "methods_and_checks": ["Plane-wave PAW DFT. rev-vdW-DF2 made the structures and vibrations, from starts that learned potentials proposed, and r²SCAN+rVV10, optB88-vdW and RPBE are single points on those structures. optB88-vdW is close kin to rev-vdW-DF2, so their agreement shows little, and RPBE has no dispersion, so it binds large fragments too weakly. A star marks what is adsorbed. Each fragment is alone in its cell on a clean face, where a film that grows is crowded and rough. Energies are electronic, with no zero-point energy unless they say so. Against 15 barriers of small molecules on Ru, Rh, Ir and NiAl, derived from measurements (three are those of functionals that match molecular beams, one of them RPBE), the mean absolute error was 0.41 eV (46% of the mean size) in rev-vdW-DF2, 0.50 (55%) in r²SCAN+rVV10, 0.35 (39%) in optB88-vdW and 0.16 (18%) in RPBE. On average rev-vdW-DF2 put the 7 from the gas 0.56 eV (77%) too low, the 5 splittings on the surface 0.29 eV (31%) too low and the 3 recombinations 0.28 eV (22%) too high. In rev-vdW-DF2, 29 differences between them of over 0.2 eV (0.87 on average) were 58% off, and 86% had the right sign. So rev-vdW-DF2 missed our pass mark (0.2 eV and 25%, with differences under 50% off and 85% right in sign). RPBE met it. Trends between faces are barely tested. No measured case had a halogen, a precursor or a large ligand, or was on Mo or a silicide."], "members": [{"member": "Co(0001)", "rev-vdW-DF2": 1.18, "r²SCAN+rVV10": 1.43, "optB88-vdW": 1.18, "RPBE": 1.15}, {"member": "Cu(111)", "note": "The minimum just after the top lies 0.20 eV below the products apart, so the way back from there is that much higher.", "rev-vdW-DF2": 1.13, "r²SCAN+rVV10": 1.29, "optB88-vdW": 1.14, "RPBE": 1.05}, {"member": "HfN(100)", "note": "The minimum just after the top lies 0.37 eV below the products apart, so the way back from there is that much higher.", "rev-vdW-DF2": 1.4, "r²SCAN+rVV10": 1.51, "optB88-vdW": 1.45, "RPBE": 1.52}, {"member": "Ir(100)", "rev-vdW-DF2": 1.34, "r²SCAN+rVV10": 1.49, "optB88-vdW": 1.29, "RPBE": 1.19}, {"member": "Ir(111)", "rev-vdW-DF2": 1.08, "r²SCAN+rVV10": 1.18, "optB88-vdW": 1.04, "RPBE": 0.98}, {"member": "Ir(211)", "rev-vdW-DF2": 1.62, "r²SCAN+rVV10": 1.71, "optB88-vdW": 1.57, "RPBE": 1.66}, {"member": "Mo(110)", "rev-vdW-DF2": 1.21, "r²SCAN+rVV10": 1.27, "optB88-vdW": 1.23, "RPBE": 1.15}, {"member": "Mo(111)", "rev-vdW-DF2": 0.81, "r²SCAN+rVV10": 0.92, "optB88-vdW": 0.83, "RPBE": 0.78}, {"member": "Mo(321)", "rev-vdW-DF2": 1.48, "r²SCAN+rVV10": 1.67, "optB88-vdW": 1.5, "RPBE": 1.59}, {"member": "Ni(111)", "rev-vdW-DF2": 1.2, "r²SCAN+rVV10": 1.33, "optB88-vdW": 1.19, "RPBE": 1.11}, {"member": "Pt(111)", "rev-vdW-DF2": 0.96, "r²SCAN+rVV10": 1.11, "optB88-vdW": 0.93, "RPBE": 0.83}, {"member": "Rh(100)", "rev-vdW-DF2": 1.6, "r²SCAN+rVV10": 1.74, "optB88-vdW": 1.61, "RPBE": 1.47}, {"member": "Rh(111)", "rev-vdW-DF2": 1.12, "r²SCAN+rVV10": 1.21, "optB88-vdW": 1.12, "RPBE": 1.05}, {"member": "Rh(211)", "rev-vdW-DF2": 1.15, "r²SCAN+rVV10": 1.22, "optB88-vdW": 1.15, "RPBE": 1.18}, {"member": "Ru(0001)", "rev-vdW-DF2": 1.21, "r²SCAN+rVV10": 1.28, "optB88-vdW": 1.21, "RPBE": 1.15}, {"member": "Ru(10-11)", "rev-vdW-DF2": 1.57, "r²SCAN+rVV10": 1.67, "optB88-vdW": 1.58, "RPBE": 1.49}, {"member": "Ru(10-15)", "rev-vdW-DF2": 1.11, "r²SCAN+rVV10": 1.11, "optB88-vdW": 1.12, "RPBE": 1.24}, {"member": "TiN(100)", "note": "The minimum just after the top lies 0.25 eV below the products apart, so the way back from there is that much higher.", "rev-vdW-DF2": 0.83, "r²SCAN+rVV10": 1.08, "optB88-vdW": 1.07, "RPBE": 1.3}, {"member": "W(110)", "rev-vdW-DF2": 1.19, "r²SCAN+rVV10": 1.25, "optB88-vdW": 1.2, "RPBE": 1.13}, {"member": "β-Mo₂N(001)", "note": "NH3* had the program's warning on its electronic state: density in vacuum.", "rev-vdW-DF2": 1.03, "r²SCAN+rVV10": 1.01, "optB88-vdW": 1.07, "RPBE": 0.94}, {"member": "ε-TaN(10-11)", "rev-vdW-DF2": 1.43, "r²SCAN+rVV10": 1.53, "optB88-vdW": 1.48, "RPBE": 1.41}], "agreement": {"margin": 0.05, "all methods but RPBE": {"on_each_member's_sign": {"agree": 21, "disagree": 0}, "on_each_pair's_order": {"agree": 159, "disagree": 4, "too_close_to_tell": 47}}, "all methods": {"on_each_member's_sign": {"agree": 21, "disagree": 0}, "on_each_pair's_order": {"agree": 136, "disagree": 27, "too_close_to_tell": 47}}, "r²SCAN+rVV10 against rev-vdW-DF2": {"on_each_member's_sign": {"agree": 21, "disagree": 0}, "on_each_pair's_order": {"agree": 164, "disagree": 2, "too_close_to_tell": 44}, "mean_difference": 0.112, "mean_absolute_difference_as_percent_of_the_mean_size": 9.4, "mean_absolute_difference_in_changes_between_members_as_percent_of_their_mean_size": 28.4}, "optB88-vdW against rev-vdW-DF2": {"on_each_member's_sign": {"agree": 21, "disagree": 0}, "on_each_pair's_order": {"agree": 171, "disagree": 1, "too_close_to_tell": 38}, "mean_difference": 0.0148, "mean_absolute_difference_as_percent_of_the_mean_size": 2.6, "mean_absolute_difference_in_changes_between_members_as_percent_of_their_mean_size": 19.4}, "RPBE against rev-vdW-DF2": {"on_each_member's_sign": {"agree": 21, "disagree": 0}, "on_each_pair's_order": {"agree": 150, "disagree": 20, "too_close_to_tell": 40}, "mean_difference": -0.0133, "mean_absolute_difference_as_percent_of_the_mean_size": 8.1, "mean_absolute_difference_in_changes_between_members_as_percent_of_their_mean_size": 49.7}}}]}